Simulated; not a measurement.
{"formula": "ScTiSnN", "space_group": "P6_3mc", "property": "Bader charges", "method": {"name": "r²SCAN, with Bader's analysis of the density", "program": "our DFT code", "known_error": "In our tests on over 100 crystals, our DFT code's and VASP's mean charges of an element differed by 0.01 e in the median, and by about 0.3 e at most, in perchlorates, where our DFT code's match a calculation with all the electrons."}, "notes": ["A Bader charge is not an oxidation state: in a salt it's usually smaller, and in an alloy it also counts how the atoms share the space.", "Our own script averages the atoms' charges, and gives any maximum of the density on a bond between two like atoms of a non-metal or metalloid to those atoms.", "Electrons between the atoms, as in an electride, count as an atom's unless the density has a maximum there.", "The values leave out spin–orbit coupling."], "structure": {"cell": {"a": 3.198, "c": 14.028}, "sites": [["Sc", "2b", "1/3", "2/3", 0], ["Ti", "2b", "1/3", "2/3", 0.3379], ["Sn", "2b", "1/3", "2/3", 0.6752], ["N", "2a", 0, 0, 0.4148]], "relaxed_in": "r²SCAN", "starting_structure": "a calculated one from the Open Quantum Materials Database"}, "values": {"mean_charges_e": {"Sc": 1.53, "Ti": 1.47, "Sn": -1.01, "N": -1.99}, "mean_basin_volumes_Å3": {"Sc": 10.6, "Ti": 10.4, "Sn": 27.8, "N": 13.4}}, "ground_state": {"method": "r²SCAN", "program": "our DFT code", "energy_above_hull_meV_per_atom": 51, "magnetic_order": "none"}, "run_times": {"this_property": ["Our DFT code, r²SCAN single point with Bader charges (8 atoms, 900 k-points): 37 s on 4 vCPUs (Intel Xeon)."]}}